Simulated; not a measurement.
{"formula": "Ga3AlO6", "space_group": "P-1", "property": "point defect", "of": {"defect": "Al on Ga's site", "site": ["Ga", "2i", 0.1054, 0.1787, 0.7049]}, "method": {"name": "r²SCAN supercell at one k-point, searched from several starting structures in PBEsol, corrected for its size, and set against HSE06's band edges", "program": "VASP 6.6.1, with our DFT code for the band edges and the permittivity, and pydefect 0.10.1 for the correction", "known_error": "This sort of defect wasn't checked systematically, but donors' levels deeper than 0.1 eV were 0.4 eV from measured ones on average, and anion vacancies' 0.6 eV; formation energies were 0.5 eV off for Schottky and Frenkel pairs, nearly all in halides, and a like calculation of neutral oxygen vacancies was 0.8 eV off."}, "notes": ["An electron that might trap itself beside it wasn't sought. Only the nearest neighbours are listed, so longer bonds may be left out. HSE06 often makes so wide a gap too narrow, by a few tenths of an eV or, in the widest, by over 2 eV, so levels may lie further from one edge or both than is given, and one just inside the true gap may be missed. The edges' error also passes into the formation energies of charged states, and of those with a shallow or localised carrier.", "The remaining notes are on the crystal's structure and ground state.", "The gap in r²SCAN is typically 20 to 30% too narrow, by our tests."], "caution": "Some of these results are doubtful; see the notes after them.", "structure": {"cell": {"a": 6.001, "b": 6.244, "c": 6.498, "alpha": 71.31, "beta": 62.51, "gamma": 76.06}, "sites": [["Ga", "2i", 0.0764, 0.3186, 0.1892], ["Ga", "2i", 0.1054, 0.1787, 0.7049], ["Ga", "2i", 0.401, 0.8149, 0.2957], ["Al", "2i", 0.4206, 0.6808, 0.8207], ["O", "2i", 0.0618, 0.6551, 0.0613], ["O", "2i", 0.1294, 0.9929, 0.248], ["O", "2i", 0.2335, 0.3286, 0.3884], ["O", "2i", 0.2851, 0.6709, 0.6145], ["O", "2i", 0.3706, 0.998, 0.7633], ["O", "2i", 0.4497, 0.352, 0.9365]], "relaxed_in": "r²SCAN", "starting_structure": "an ordered model of a disordered alloy, made by putting other elements into a structure from the Materials Project or the Crystallography Open Database and relaxing it with the learned potential PET-OMat"}, "values": {"host_band_gap_eV": 4.63, "stable_charges": [0], "transition_levels": [], "formation_energy_with_fermi_level_at_valence_band_top_eV": {"0": -0.01}, "formation_energy_with_fermi_level_in_mid_gap_eV": -0.01, "growth_for_these_energies": {"favours_the_defect": "most", "chemical_potentials_from_elements_at_0_K_eV": {"Al": -6.62, "Ga": -3.57}, "in_equilibrium_with": ["solid Al₂O₃ from the Materials Project"]}}, "ground_state": {"method": "r²SCAN", "program": "our DFT code", "energy_above_hull_meV_per_atom": 3, "magnetic_order": "none"}, "notes_on_the_results": {"notes": ["Charges from +2 to −2 were calculated, in a supercell of 100 atoms whose images lie 10.4 Å apart. There, at one mean-value k-point, away from Γ, VASP relaxed 17 defect structures with PBEsol, and then, with r²SCAN, the best at each charge that the defect held. A relaxation stops, often at its first step in the second functional, once it is predicted to gain under 4 meV more in the first or 8 meV in the second, and that gain is counted. One that runs out of steps may have up to 50 meV left. The size correction (after Kumagai and Oba) uses a static permittivity of 9.2 to 11.9 by axis. Of three sites it is on the one that is lowest at a charge of 0, by 0.00 and 0.01 eV in PBEsol. Its other charges were started only there, and on another site its levels may differ.", "Aligned by the mean electrostatic potential, HSE06's valence-band top lies 0.87 eV below r²SCAN's, and its conduction-band bottom 0.30 eV above r²SCAN's, whose gap is 3.46 eV with the supercell's settings. Unless it is said below, a deep level stays put while those edges move, so its depth changes by that edge's shift.", "At a charge of 0, it has 4 O at 1.76 to 1.80 Å, where Ga had 4 O at 1.83 to 1.87 Å. At a charge of +1 the defect has the localised hole. 78% of its orbital is on one O. The O's 2 bonds to Al, of 1.77 to 1.89 Å, lengthen by 0.11 Å, and its bond to Ga, of 1.96 Å, lengthens by 0.16 Å.", "These energies put the crystal 3 meV per atom above its competing phases of other formulas, which is within the functional's error, so it is taken as level with them, which narrows the chemical potentials' range or fixes them.", "The following capture's numbers are only for information, and aren't settled, since the energy of one of its two charges isn't. At a charge of +1 the defect can capture an electron from the conduction-band bottom, which frees 4.01 eV. The atoms then move, by 1.9 amu^½ Å in mass-weighted distance, and give 1.20 eV to phonons, so the emission peaks at 2.81 eV. Of that relaxation, 0.35 eV is the correction for the cell's size, mostly for the ions' polarisation beyond it. The motion and its forces are only those within the cell. By the forces that set off that motion, the phonons' mean energy is 65 meV, and so the Huang–Rhys factor is 18. That makes the band 0.66 eV wide at half its height in the cold, and 0.71 eV at 300 K. The two states' parabolas cross 1.6 eV up, which is the classical barrier to capture without light. Any error in HSE06's gap passes into these energies.", "A hole traps itself beside it by 0.62 eV, and in the perfect crystal by 0.68 eV, so the defect hardly binds it, and the energy and levels at a charge of +1 aren't counted.", "These numbers aren't settled, and are only for information. With the Fermi level at the valence-band top, the formation energy came out at 0.88 eV at a charge of +2 and −0.63 eV at +1. A localised carrier's energy is from an orbital of the distorted cell without it, and moves with its band edge from r²SCAN to HSE06. Counted from the valence-band top, the runs put the level (+1/0) at 0.62 eV.", "O₂ is taken as no richer than at 1000 K and 1 bar, and all else is at 0 K. When neutral it costs about nothing, so it mixes freely with the host."]}, "run_times": {"this_property": ["Our DFT code, r²SCAN single point (20 atoms, 48 k-points): 13 s on 4 vCPUs (AMD EPYC).", "Our DFT code, HSE06 single point with band energies (20 atoms, 3×3×3 k-mesh, bands at 2 k-points): 47 s on 16 vCPUs (AMD EPYC).", "Our DFT code, r²SCAN single point with band energies (20 atoms, 100 k-points, bands at 4 k-points): 10 s on 16 vCPUs (AMD EPYC).", "Our DFT code, r²SCAN DFPT Γ-point phonons, permittivity and Born charges with their ground state (20 atoms, 48 k-points, further k-points of its own for the field's response): 53 s on 16 vCPUs (AMD EPYC).", "pydefect, finite-size charge corrections, 18 runs: 2 to 8 s each on 4 vCPUs (Intel Xeon), summing to 67 s.", "Its runs, timed or not, include those on the perfect crystal, and any on an element, but not those behind its hull of competing phases."]}}